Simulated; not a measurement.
{"material": "amorphous Al₀.₈B₀.₂O₁.₀₉N₀.₂₇ on GaN", "family": "amorphous insulators on GaN and silicon carbide", "design": {"channel": "GaN", "host": "Al", "guest": "B", "share": 0.2, "nitrogen": 0.2}, "what": "one periodic stack of amorphous Al₀.₈B₀.₂O₁.₀₉N₀.₂₇ and GaN(0001), with two interfaces", "formula": "Al48Ga120B12H18N138O72", "method": "Quenched from the melt with the learned potential PET-MAD, and partly relaxed in r²SCAN with the channel's inner planes held. The barriers use this stack's line-up, HSE06 edges for the channel, and dielectric-dependent PBE0 edges for the vibrating glass. The channel is two mirrored halves, whose backs are capped with hydrogen and face each other across a gap.", "check_against_measurements": {"summary": "Barriers for holes were compared with 18 photoemission values from three groups, mostly of simple oxides on GaN. A change of insulator within one group's values was 0.63 eV off, against 1.03 eV for predicting no change, but among the metal oxides alone it was hardly better than predicting no change. Barriers for electrons failed the same check (1.6 eV off, no better than no change), and oxynitrides, the interface's own dipole and the other properties are unchecked.", "properties": {"barrier for holes": {"bar": "missed, with an error in a change of 0.63 eV, where 0.5 was allowed and predicting no change gives 1.03", "least_change_taken_as_resolved": "0.65 eV"}}, "failed": {"barrier for electrons": "an error in a change of 1.63 eV, against a bar of 0.50 and 1.60 for predicting no change"}}, "known_limit": "Against 12 measured cases on GaN and SiC, ten of this method's conduction edges were within about 0.8 eV, as often high as low. MgO's was about 3 eV too low, and that of an oxide of Al and Ti 1.5 eV too high. So a change in the barrier for electrons between insulators was no better than predicting none.", "caveats": ["By our own rule, a cell is partly crystallised if its cations' strongest Bragg peak is over half a perfect crystal's. Glassy ones have 0.15 to 0.4 of it, and some lie between.", "The hybrid's gaps of these glasses can miss those of real films by about 2 eV either way. Silica's is 9.9 eV against a measured 8.9 (Afanas'ev and Stesmans, 2000), and MgO's barriers on GaN are 2.3 eV for holes and 0.1 for electrons, against a measured 1.2 and 2.8 (Supardan and colleagues, 2019)."], "against_photoemission": "This very pair wasn't compared. In the check's Al₂O₃ on GaN, the insulator's conduction edge over the channel's valence edge is 0.13 eV above the median of 3 series of measurements (whose values span 0.8 eV), and the barrier for holes is within 0.1 eV of the median of 2 series of measurements (whose values span 0.8 eV). Nitrogen moves the valence edge, and this design may miss by another amount.", "quench_ps": 13.8, "partly_crystallised": false, "strongest_bragg_peak_of_the_cations": 0.146, "barriers_ev": {"electrons": 3.008, "holes": 0.273}, "r2scan_gap_at_one_k_point_ev": 0.457, "largest_force_left_ev_angstrom": 0.08, "structure_from_learned_potential": {"lattice_angstrom": [[9.567, 5.524, 0.0], [-9.567, 5.524, 0.0], [0.0, 0.0, 46.883]], "sites_fractional": [["Ga", 0.0015, 0.5058, 0.5988], ["Ga", 0.1684, 0.8374, 0.597], ["Ga", 0.9976, 0.0083, 0.6017], ["Ga", 0.1584, 0.3319, 0.594], ["Ga", 0.3289, 0.6667, 0.595], ["Ga", 0.3275, 0.1638, 0.5998], ["Ga", 0.492, 0.4944, 0.5989], ["Ga", 0.6631, 0.8387, 0.6004], ["Ga", 0.4991, 0.0086, 0.5969], ["Ga", 0.679, 0.3401, 0.5996], ["Ga", 0.832, 0.6717, 0.5997], ["Ga", 0.8351, 0.1714, 0.5967], ["N", 0.1647, 0.6711, 0.5834], ["N", 0.3312, 0.0032, 0.5831], ["N", 0.1645, 0.1664, 0.5846], ["N", 0.3311, 0.4989, 0.5835], ["N", 0.4984, 0.8374, 0.5856], ["N", 0.5024, 0.3314, 0.5873], ["N", 0.6601, 0.6675, 0.5874], ["N", 0.8299, 0.9988, 0.585], ["N", 0.6685, 0.1705, 0.5842], ["N", 0.836, 0.5095, 0.585], ["N", 0.9998, 0.8405, 0.5871], ["N", 0.9968, 0.3406, 0.5827], ["Ga", 0.1655, 0.6669, 0.5423], ["Ga", 0.333, 0.0005, 0.5423], ["Ga", 0.1664, 0.1652, 0.543], ["Ga", 0.3336, 0.4997, 0.5421], ["Ga", 0.5009, 0.8345, 0.5431], ["Ga", 0.5004, 0.3324, 0.5441], ["Ga", 0.6657, 0.667, 0.544], ["Ga", 0.8333, 0.9994, 0.5434], ["Ga", 0.6672, 0.1675, 0.5427], ["Ga", 0.8338, 0.5013, 0.5433], ["Ga", 1.0, 0.8348, 0.544], ["Ga", 0.9991, 0.3347, 0.5419], ["N", 0.0, 0.5, 0.5294], ["N", 0.1667, 0.8333, 0.5294], ["N", 0.0, 0.0, 0.5294], ["N", 0.1667, 0.3333, 0.5294], ["N", 0.3333, 0.6667, 0.5294], ["N", 0.3333, 0.1667, 0.5294], ["N", 0.5, 0.5, 0.5294], ["N", 0.6667, 0.8333, 0.5294], ["N", 0.5, 0.0, 0.5294], ["N", 0.6667, 0.3333, 0.5294], ["N", 0.8333, 0.6667, 0.5294], ["N", 0.8333, 0.1667, 0.5294], ["Ga", 0.0, 0.5, 0.4877], ["Ga", 0.1667, 0.8333, 0.4877], ["Ga", 0.0, 0.0, 0.4877], ["Ga", 0.1667, 0.3333, 0.4877], ["Ga", 0.3333, 0.6667, 0.4877], ["Ga", 0.3333, 0.1667, 0.4877], ["Ga", 0.5, 0.5, 0.4877], ["Ga", 0.6667, 0.8333, 0.4877], ["Ga", 0.5, 0.0, 0.4877], ["Ga", 0.6667, 0.3333, 0.4877], ["Ga", 0.8333, 0.6667, 0.4877], ["Ga", 0.8333, 0.1667, 0.4877], ["N", 0.1667, 0.6667, 0.474], ["N", 0.3333, 1.0, 0.474], ["N", 0.1667, 0.1667, 0.474], ["N", 0.3333, 0.5, 0.474], ["N", 0.5, 0.8333, 0.474], ["N", 0.5, 0.3333, 0.474], ["N", 0.6667, 0.6667, 0.474], ["N", 0.8333, 1.0, 0.474], ["N", 0.6667, 0.1667, 0.474], ["N", 0.8333, 0.5, 0.474], ["N", 0.0, 0.8333, 0.474], ["N", 1.0, 0.3333, 0.474], ["Ga", 0.1667, 0.6667, 0.4323], ["Ga", 0.3333, 1.0, 0.4323], ["Ga", 0.1667, 0.1667, 0.4323], ["Ga", 0.3333, 0.5, 0.4323], ["Ga", 0.5, 0.8333, 0.4323], ["Ga", 0.5, 0.3333, 0.4323], ["Ga", 0.6667, 0.6667, 0.4323], ["Ga", 0.8333, 1.0, 0.4323], ["Ga", 0.6667, 0.1667, 0.4323], ["Ga", 0.8333, 0.5, 0.4323], ["Ga", 0.0, 0.8333, 0.4323], ["Ga", 1.0, 0.3333, 0.4323], ["N", 0.0, 0.5, 0.4186], ["N", 0.1667, 0.8333, 0.4186], ["N", 0.0, 0.0, 0.4186], ["N", 0.1667, 0.3333, 0.4186], ["N", 0.3333, 0.6667, 0.4186], ["N", 0.3333, 0.1667, 0.4186], ["N", 0.5, 0.5, 0.4186], ["N", 0.6667, 0.8333, 0.4186], ["N", 0.5, 0.0, 0.4186], ["N", 0.6667, 0.3333, 0.4186], ["N", 0.8333, 0.6667, 0.4186], ["N", 0.8333, 0.1667, 0.4186], ["Ga", 0.0, 0.5, 0.3769], ["Ga", 0.1667, 0.8333, 0.3769], ["Ga", 0.0, 0.0, 0.3769], ["Ga", 0.1667, 0.3333, 0.3769], ["Ga", 0.3333, 0.6667, 0.3769], ["Ga", 0.3333, 0.1667, 0.3769], ["Ga", 0.5, 0.5, 0.3769], ["Ga", 0.6667, 0.8333, 0.3769], ["Ga", 0.5, 0.0, 0.3769], ["Ga", 0.6667, 0.3333, 0.3769], ["Ga", 0.8333, 0.6667, 0.3769], ["Ga", 0.8333, 0.1667, 0.3769], ["N", 0.1667, 0.6667, 0.3632], ["N", 0.3333, 1.0, 0.3632], ["N", 0.1667, 0.1667, 0.3632], ["N", 0.3333, 0.5, 0.3632], ["N", 0.5, 0.8333, 0.3632], ["N", 0.5, 0.3333, 0.3632], ["N", 0.6667, 0.6667, 0.3632], ["N", 0.8333, 1.0, 0.3632], ["N", 0.6667, 0.1667, 0.3632], ["N", 0.8333, 0.5, 0.3632], ["N", 0.0, 0.8333, 0.3632], ["N", 1.0, 0.3333, 0.3632], ["H", 0.3333, 1.0, 0.3415], ["H", 0.1667, 0.1667, 0.3415], ["H", 0.3333, 0.5, 0.3415], ["H", 0.5, 0.8333, 0.3415], ["H", 0.6667, 0.6667, 0.3415], ["H", 0.6667, 0.1667, 0.3415], ["H", 0.8333, 0.5, 0.3415], ["H", 0.0, 0.8333, 0.3415], ["H", 1.0, 0.3333, 0.3415], ["Ga", 0.0156, 0.5021, 0.001], ["Ga", 0.1689, 0.8324, 0.9953], ["Ga", 0.9961, 0.9964, 0.0025], ["Ga", 0.1727, 0.3299, 0.9983], ["Ga", 0.3406, 0.6729, 0.0007], ["Ga", 0.3306, 0.1635, 0.0013], ["Ga", 0.5032, 0.5008, 0.0001], ["Ga", 0.6666, 0.8304, 0.0033], ["Ga", 0.5011, 0.9958, 0.008], ["Ga", 0.6615, 0.3274, 0.9958], ["Ga", 0.837, 0.6591, 0.9973], ["Ga", 0.8348, 0.1666, 0.0002], ["N", 0.1737, 0.6748, 0.0144], ["N", 0.3325, 0.9956, 0.0129], ["N", 0.1651, 0.1629, 0.0145], ["N", 0.3335, 0.4994, 0.0132], ["N", 0.5053, 0.8337, 0.0172], ["N", 0.5002, 0.3299, 0.0132], ["N", 0.6742, 0.6659, 0.0131], ["N", 0.8318, 1.0, 0.0148], ["N", 0.6677, 0.1668, 0.0131], ["N", 0.8356, 0.491, 0.0116], ["N", 0.0011, 0.8294, 0.0117], ["N", 0.0051, 0.3292, 0.0126], ["Ga", 0.1679, 0.6688, 0.0554], ["Ga", 0.3304, 0.9984, 0.0559], ["Ga", 0.1665, 0.1671, 0.0559], ["Ga", 0.333, 0.4996, 0.055], ["Ga", 0.5001, 0.8316, 0.0578], ["Ga", 0.5008, 0.3331, 0.055], ["Ga", 0.6683, 0.6658, 0.0553], ["Ga", 0.8332, 0.0004, 0.0562], ["Ga", 0.6688, 0.1694, 0.0559], ["Ga", 0.8334, 0.4986, 0.0541], ["Ga", 0.0001, 0.8315, 0.0545], ["Ga", 0.0016, 0.3333, 0.0551], ["N", 0.0, 0.5, 0.069], ["N", 0.1667, 0.8333, 0.069], ["N", 0.0, 0.0, 0.069], ["N", 0.1667, 0.3333, 0.069], ["N", 0.3333, 0.6667, 0.069], ["N", 0.3333, 0.1667, 0.069], ["N", 0.5, 0.5, 0.069], ["N", 0.6667, 0.8333, 0.069], ["N", 0.5, 0.0, 0.069], ["N", 0.6667, 0.3333, 0.069], ["N", 0.8333, 0.6667, 0.069], ["N", 0.8333, 0.1667, 0.069], ["Ga", 0.0, 0.5, 0.1108], ["Ga", 0.1667, 0.8333, 0.1108], ["Ga", 0.0, 0.0, 0.1108], ["Ga", 0.1667, 0.3333, 0.1108], ["Ga", 0.3333, 0.6667, 0.1108], ["Ga", 0.3333, 0.1667, 0.1108], ["Ga", 0.5, 0.5, 0.1108], ["Ga", 0.6667, 0.8333, 0.1108], ["Ga", 0.5, 0.0, 0.1108], ["Ga", 0.6667, 0.3333, 0.1108], ["Ga", 0.8333, 0.6667, 0.1108], ["Ga", 0.8333, 0.1667, 0.1108], ["N", 0.1667, 0.6667, 0.1244], ["N", 0.3333, 1.0, 0.1244], ["N", 0.1667, 0.1667, 0.1244], ["N", 0.3333, 0.5, 0.1244], ["N", 0.5, 0.8333, 0.1244], ["N", 0.5, 0.3333, 0.1244], ["N", 0.6667, 0.6667, 0.1244], ["N", 0.8333, 1.0, 0.1244], ["N", 0.6667, 0.1667, 0.1244], ["N", 0.8333, 0.5, 0.1244], ["N", 0.0, 0.8333, 0.1244], ["N", 1.0, 0.3333, 0.1244], ["Ga", 0.1667, 0.6667, 0.1662], ["Ga", 0.3333, 1.0, 0.1662], ["Ga", 0.1667, 0.1667, 0.1662], ["Ga", 0.3333, 0.5, 0.1662], ["Ga", 0.5, 0.8333, 0.1662], ["Ga", 0.5, 0.3333, 0.1662], ["Ga", 0.6667, 0.6667, 0.1662], ["Ga", 0.8333, 1.0, 0.1662], ["Ga", 0.6667, 0.1667, 0.1662], ["Ga", 0.8333, 0.5, 0.1662], ["Ga", 0.0, 0.8333, 0.1662], ["Ga", 1.0, 0.3333, 0.1662], ["N", 0.0, 0.5, 0.1798], ["N", 0.1667, 0.8333, 0.1798], ["N", 0.0, 0.0, 0.1798], ["N", 0.1667, 0.3333, 0.1798], ["N", 0.3333, 0.6667, 0.1798], ["N", 0.3333, 0.1667, 0.1798], ["N", 0.5, 0.5, 0.1798], ["N", 0.6667, 0.8333, 0.1798], ["N", 0.5, 0.0, 0.1798], ["N", 0.6667, 0.3333, 0.1798], ["N", 0.8333, 0.6667, 0.1798], ["N", 0.8333, 0.1667, 0.1798], ["Ga", 0.0, 0.5, 0.2216], ["Ga", 0.1667, 0.8333, 0.2216], ["Ga", 0.0, 0.0, 0.2216], ["Ga", 0.1667, 0.3333, 0.2216], ["Ga", 0.3333, 0.6667, 0.2216], ["Ga", 0.3333, 0.1667, 0.2216], ["Ga", 0.5, 0.5, 0.2216], ["Ga", 0.6667, 0.8333, 0.2216], ["Ga", 0.5, 0.0, 0.2216], ["Ga", 0.6667, 0.3333, 0.2216], ["Ga", 0.8333, 0.6667, 0.2216], ["Ga", 0.8333, 0.1667, 0.2216], ["N", 0.1667, 0.6667, 0.2352], ["N", 0.3333, 1.0, 0.2352], ["N", 0.1667, 0.1667, 0.2352], ["N", 0.3333, 0.5, 0.2352], ["N", 0.5, 0.8333, 0.2352], ["N", 0.5, 0.3333, 0.2352], ["N", 0.6667, 0.6667, 0.2352], ["N", 0.8333, 1.0, 0.2352], ["N", 0.6667, 0.1667, 0.2352], ["N", 0.8333, 0.5, 0.2352], ["N", 0.0, 0.8333, 0.2352], ["N", 1.0, 0.3333, 0.2352], ["H", 0.3333, 1.0, 0.257], ["H", 0.1667, 0.1667, 0.257], ["H", 0.3333, 0.5, 0.257], ["H", 0.5, 0.8333, 0.257], ["H", 0.6667, 0.6667, 0.257], ["H", 0.6667, 0.1667, 0.257], ["H", 0.8333, 0.5, 0.257], ["H", 0.0, 0.8333, 0.257], ["H", 1.0, 0.3333, 0.257], ["Al", 0.9777, 0.6868, 0.8425], ["Al", 0.6004, 0.4984, 0.8051], ["Al", 0.2018, 0.6915, 0.6564], ["O", 0.2962, 0.1288, 0.9622], ["Al", 0.0678, 0.6803, 0.7211], ["N", 0.5583, 0.017, 0.8694], ["O", 0.3826, 0.7993, 0.6743], ["O", 0.3921, 0.0366, 0.9203], ["B", 0.4981, 0.4945, 0.8478], ["O", 0.8713, 0.19, 0.6346], ["Al", 0.0136, 0.6231, 0.9436], ["O", 0.8213, 0.1563, 0.9597], ["Al", 0.8202, 0.9989, 0.9471], ["O", 0.2502, 0.2626, 0.6763], ["O", 0.8245, 0.9965, 0.6961], ["O", 0.9201, 0.9377, 0.7982], ["B", 0.1801, 0.9274, 0.8536], ["Al", 0.0322, 0.2739, 0.8593], ["O", 0.8888, 0.3316, 0.8663], ["Al", 0.9414, 0.97, 0.8882], ["O", 0.0919, 0.5371, 0.9642], ["O", 0.1262, 0.4396, 0.8801], ["N", 0.9741, 0.0784, 0.751], ["O", 0.661, 0.8703, 0.6421], ["O", 0.0656, 0.6393, 0.6841], ["Al", 0.2261, 0.3708, 0.8164], ["N", 0.9902, 0.0505, 0.6422], ["O", 0.8174, 0.3548, 0.7778], ["B", 0.5343, 0.563, 0.7143], ["Al", 0.2378, 0.8633, 0.9163], ["O", 0.9307, 0.0803, 0.8603], ["B", 0.8514, 0.1021, 0.7512], ["O", 0.027, 0.5476, 0.6373], ["Al", 0.9031, 0.4818, 0.6666], ["Al", 0.5445, 0.9243, 0.659], ["O", 0.0832, 0.0584, 0.9118], ["O", 0.3855, 0.7116, 0.8711], ["O", 0.0276, 0.3266, 0.8232], ["O", 0.1961, 0.2752, 0.8506], ["O", 0.2274, 0.8568, 0.6375], ["B", 0.9099, 0.953, 0.7703], ["Al", 0.8087, 0.3478, 0.737], ["O", 0.4263, 0.4581, 0.8226], ["Al", 0.2847, 0.5547, 0.7204], ["O", 0.7467, 0.1614, 0.907], ["O", 0.7384, 0.0164, 0.7667], ["O", 0.9433, 0.5454, 0.8186], ["Al", 0.9623, 0.9662, 0.8346], ["O", 0.0657, 0.8339, 0.7311], ["N", 0.3031, 0.1124, 0.6408], ["O", 0.1316, 0.3227, 0.6337], ["Al", 0.5583, 0.966, 0.7599], ["N", 0.1448, 0.0324, 0.8469], ["O", 0.0888, 0.023, 0.6977], ["B", 0.2671, 0.7179, 0.7601], ["O", 0.6577, 0.8627, 0.9637], ["Al", 0.4496, 0.1942, 0.9393], ["O", 0.2935, 0.1572, 0.7435], ["O", 0.7865, 0.5944, 0.784], ["B", 0.8186, 0.6802, 0.667], ["Al", 0.7667, 0.6212, 0.8738], ["Al", 0.1533, 0.3211, 0.6963], ["O", 0.9152, 0.5864, 0.8734], ["B", 0.5205, 0.8162, 0.9505], ["N", 0.2466, 0.7023, 0.7295], ["O", 0.2114, 0.2606, 0.79], ["Al", 0.1496, 0.0883, 0.6628], ["N", 0.2756, 0.5573, 0.8093], ["Al", 0.7778, 0.266, 0.9367], ["Al", 0.2824, 0.4748, 0.648], ["O", 0.5029, 0.4671, 0.6924], ["O", 0.5957, 0.2642, 0.8901], ["Al", 0.4284, 0.0889, 0.8814], ["Al", 0.6222, 0.2013, 0.6578], ["Al", 0.7157, 0.6659, 0.7607], ["O", 0.1431, 0.8164, 0.8358], ["B", 0.2443, 0.1755, 0.8546], ["O", 0.8533, 0.6248, 0.9581], ["O", 0.4261, 0.4486, 0.6375], ["O", 0.6316, 0.3217, 0.7316], ["Al", 0.8229, 0.9236, 0.6621], ["Al", 0.4214, 0.3261, 0.6643], ["Al", 0.4823, 0.852, 0.8501], ["Al", 0.3125, 0.5449, 0.8834], ["N", 0.3891, 0.7285, 0.9632], ["O", 0.1446, 0.8161, 0.9552], ["Al", 0.5068, 0.3667, 0.8861], ["Al", 0.3813, 0.8645, 0.7092], ["O", 0.3174, 0.5265, 0.9215], ["Al", 0.6435, 0.4293, 0.7022], ["Al", 0.9232, 0.5494, 0.7792], ["B", 0.9934, 0.2022, 0.6459], ["Al", 0.1702, 0.2307, 0.7553], ["O", 0.5503, 0.3377, 0.7872], ["O", 0.2979, 0.6286, 0.6335], ["O", 0.664, 0.0865, 0.6758], ["N", 0.8827, 0.4486, 0.9248], ["O", 0.8328, 0.3449, 0.6933], ["Al", 0.921, 0.9295, 0.7166], ["B", 0.1943, 0.5988, 0.7978], ["Al", 0.644, 0.2433, 0.795], ["O", 0.8287, 0.7029, 0.6385], ["Al", 0.4742, 0.2162, 0.7565], ["O", 0.406, 0.7775, 0.7709], ["Al", 0.6476, 0.9832, 0.9002], ["O", 0.2031, 0.3051, 0.9587], ["B", 0.3384, 0.0011, 0.6409], ["N", 0.4838, 0.0332, 0.6376], ["O", 0.5417, 0.935, 0.7239], ["Al", 0.9966, 0.4973, 0.8916], ["N", 0.1875, 0.3719, 0.7325], ["N", 0.6341, 0.2968, 0.9547], ["N", 0.1426, 0.6539, 0.779], ["O", 0.7099, 0.2546, 0.8296], ["O", 0.5277, 0.8713, 0.9247], ["N", 0.8872, 0.8081, 0.8613], ["O", 0.9774, 0.021, 0.9632], ["O", 0.7944, 0.9499, 0.9105], ["N", 0.5233, 0.0975, 0.7732], ["Al", 0.1441, 0.1265, 0.9451], ["Al", 0.8954, 0.3696, 0.8274], ["Al", 0.826, 0.1659, 0.6946], ["O", 0.8478, 0.2034, 0.7329], ["O", 0.41, 0.3121, 0.9205], ["O", 0.8352, 0.7906, 0.6835], ["O", 0.8357, 0.8374, 0.7508], ["O", 0.6551, 0.5786, 0.7275], ["N", 0.1478, 0.6689, 0.9136], ["Al", 0.7333, 0.4793, 0.9347], ["O", 0.6691, 0.5285, 0.9047], ["O", 0.74, 0.3477, 0.6372], ["Al", 0.4584, 0.6847, 0.7975], ["O", 0.5745, 0.6287, 0.7835], ["O", 0.9965, 0.2366, 0.6768], ["Al", 0.2056, 0.001, 0.7214], ["O", 0.2396, 0.4997, 0.6826], ["O", 0.5153, 0.5057, 0.962], ["Al", 0.701, 0.2132, 0.8699], ["O", 0.5477, 0.8247, 0.8198], ["O", 0.3246, 0.9816, 0.702], ["O", 0.5476, 0.2864, 0.6761], ["O", 0.4665, 0.6267, 0.7225], ["Al", 0.2433, 0.6169, 0.9396], ["O", 0.7904, 0.5529, 0.6789], ["N", 0.378, 0.2119, 0.8649], ["O", 0.4371, 0.4895, 0.8741], ["N", 0.6383, 0.5216, 0.8454], ["O", 0.927, 0.5362, 0.7393], ["Al", 0.3697, 0.4232, 0.9406], ["O", 0.2525, 0.9279, 0.8787]]}, "structure_after_r2scan": {"lattice_angstrom": [[9.567, 5.524, 0.0], [-9.567, 5.524, 0.0], [0.0, 0.0, 46.883]], "sites_fractional": [["Ga", 0.0002, 0.5054, 0.5994], ["Ga", 0.1686, 0.8363, 0.5976], ["Ga", 0.9981, 0.0084, 0.6023], ["Ga", 0.1583, 0.332, 0.5944], ["Ga", 0.3288, 0.6668, 0.5952], ["Ga", 0.3267, 0.1626, 0.6003], ["Ga", 0.4922, 0.4941, 0.599], ["Ga", 0.6636, 0.8389, 0.6005], ["Ga", 0.4992, 0.0087, 0.5972], ["Ga", 0.6773, 0.339, 0.5993], ["Ga", 0.8317, 0.6713, 0.6], ["Ga", 0.8353, 0.1718, 0.5972], ["N", 0.1642, 0.6704, 0.5835], ["N", 0.331, 0.0025, 0.5832], ["N", 0.1646, 0.1667, 0.5847], ["N", 0.3311, 0.499, 0.5836], ["N", 0.4987, 0.8373, 0.5856], ["N", 0.5009, 0.3308, 0.587], ["N", 0.66, 0.6675, 0.5873], ["N", 0.8307, 0.9991, 0.5852], ["N", 0.6686, 0.1696, 0.584], ["N", 0.8357, 0.5095, 0.585], ["N", 0.0003, 0.8401, 0.5873], ["N", 0.9971, 0.341, 0.5829], ["Ga", 0.1653, 0.6669, 0.5425], ["Ga", 0.3329, 0.0004, 0.5426], ["Ga", 0.1664, 0.1652, 0.5432], ["Ga", 0.3335, 0.4996, 0.5423], ["Ga", 0.501, 0.8347, 0.5433], ["Ga", 0.5, 0.3321, 0.5442], ["Ga", 0.6658, 0.667, 0.5442], ["Ga", 0.8335, 0.9995, 0.5437], ["Ga", 0.6672, 0.1673, 0.5429], ["Ga", 0.834, 0.5015, 0.5435], ["Ga", 0.0001, 0.8349, 0.5443], ["Ga", 0.9991, 0.3348, 0.5422], ["N", 0.0, 0.5, 0.5294], ["N", 0.1667, 0.8333, 0.5294], ["N", 0.0, 0.0, 0.5294], ["N", 0.1667, 0.3333, 0.5294], ["N", 0.3333, 0.6667, 0.5294], ["N", 0.3333, 0.1667, 0.5294], ["N", 0.5, 0.5, 0.5294], ["N", 0.6667, 0.8333, 0.5294], ["N", 0.5, 0.0, 0.5294], ["N", 0.6667, 0.3333, 0.5294], ["N", 0.8333, 0.6667, 0.5294], ["N", 0.8333, 0.1667, 0.5294], ["Ga", 0.0, 0.5, 0.4877], ["Ga", 0.1667, 0.8333, 0.4877], ["Ga", 0.0, 0.0, 0.4877], ["Ga", 0.1667, 0.3333, 0.4877], ["Ga", 0.3333, 0.6667, 0.4877], ["Ga", 0.3333, 0.1667, 0.4877], ["Ga", 0.5, 0.5, 0.4877], ["Ga", 0.6667, 0.8333, 0.4877], ["Ga", 0.5, 0.0, 0.4877], ["Ga", 0.6667, 0.3333, 0.4877], ["Ga", 0.8333, 0.6667, 0.4877], ["Ga", 0.8333, 0.1667, 0.4877], ["N", 0.1667, 0.6667, 0.474], ["N", 0.3333, 1.0, 0.474], ["N", 0.1667, 0.1667, 0.474], ["N", 0.3333, 0.5, 0.474], ["N", 0.5, 0.8333, 0.474], ["N", 0.5, 0.3333, 0.474], ["N", 0.6667, 0.6667, 0.474], ["N", 0.8333, 1.0, 0.474], ["N", 0.6667, 0.1667, 0.474], ["N", 0.8333, 0.5, 0.474], ["N", 0.0, 0.8333, 0.474], ["N", 1.0, 0.3333, 0.474], ["Ga", 0.1667, 0.6667, 0.4323], ["Ga", 0.3333, 1.0, 0.4323], ["Ga", 0.1667, 0.1667, 0.4323], ["Ga", 0.3333, 0.5, 0.4323], ["Ga", 0.5, 0.8333, 0.4323], ["Ga", 0.5, 0.3333, 0.4323], ["Ga", 0.6667, 0.6667, 0.4323], ["Ga", 0.8333, 1.0, 0.4323], ["Ga", 0.6667, 0.1667, 0.4323], ["Ga", 0.8333, 0.5, 0.4323], ["Ga", 0.0, 0.8333, 0.4323], ["Ga", 1.0, 0.3333, 0.4323], ["N", 0.0, 0.5, 0.4186], ["N", 0.1667, 0.8333, 0.4186], ["N", 0.0, 0.0, 0.4186], ["N", 0.1667, 0.3333, 0.4186], ["N", 0.3333, 0.6667, 0.4186], ["N", 0.3333, 0.1667, 0.4186], ["N", 0.5, 0.5, 0.4186], ["N", 0.6667, 0.8333, 0.4186], ["N", 0.5, 0.0, 0.4186], ["N", 0.6667, 0.3333, 0.4186], ["N", 0.8333, 0.6667, 0.4186], ["N", 0.8333, 0.1667, 0.4186], ["Ga", 0.0, 0.5, 0.3769], ["Ga", 0.1667, 0.8333, 0.3769], ["Ga", 0.0, 0.0, 0.3769], ["Ga", 0.1667, 0.3333, 0.3769], ["Ga", 0.3333, 0.6667, 0.3769], ["Ga", 0.3333, 0.1667, 0.3769], ["Ga", 0.5, 0.5, 0.3769], ["Ga", 0.6667, 0.8333, 0.3769], ["Ga", 0.5, 0.0, 0.3769], ["Ga", 0.6667, 0.3333, 0.3769], ["Ga", 0.8333, 0.6667, 0.3769], ["Ga", 0.8333, 0.1667, 0.3769], ["N", 0.1667, 0.6667, 0.3632], ["N", 0.3333, 1.0, 0.3632], ["N", 0.1667, 0.1667, 0.3632], ["N", 0.3333, 0.5, 0.3632], ["N", 0.5, 0.8333, 0.3632], ["N", 0.5, 0.3333, 0.3632], ["N", 0.6667, 0.6667, 0.3632], ["N", 0.8333, 1.0, 0.3632], ["N", 0.6667, 0.1667, 0.3632], ["N", 0.8333, 0.5, 0.3632], ["N", 0.0, 0.8333, 0.3632], ["N", 1.0, 0.3333, 0.3632], ["H", 0.3333, 1.0, 0.3415], ["H", 0.1667, 0.1667, 0.3415], ["H", 0.3333, 0.5, 0.3415], ["H", 0.5, 0.8333, 0.3415], ["H", 0.6667, 0.6667, 0.3415], ["H", 0.6667, 0.1667, 0.3415], ["H", 0.8333, 0.5, 0.3415], ["H", 0.0, 0.8333, 0.3415], ["H", 1.0, 0.3333, 0.3415], ["Ga", 0.017, 0.5028, 0.0001], ["Ga", 0.1621, 0.8259, 0.9985], ["Ga", 0.9964, 0.9952, 0.0022], ["Ga", 0.1733, 0.3289, 0.9974], ["Ga", 0.341, 0.6732, 0.0005], ["Ga", 0.3313, 0.1611, 0.9994], ["Ga", 0.5024, 0.5001, 0.9993], ["Ga", 0.6665, 0.8307, 0.0026], ["Ga", 0.4988, 0.9935, 0.0067], ["Ga", 0.66, 0.3263, 0.9945], ["Ga", 0.8374, 0.66, 0.9967], ["Ga", 0.8349, 0.1671, 0.0001], ["N", 0.1742, 0.6701, 0.0155], ["N", 0.3313, 0.9948, 0.0131], ["N", 0.1671, 0.1624, 0.0137], ["N", 0.3332, 0.4986, 0.0128], ["N", 0.5062, 0.8337, 0.0171], ["N", 0.4994, 0.3287, 0.0125], ["N", 0.6725, 0.6654, 0.0128], ["N", 0.832, 0.0004, 0.0145], ["N", 0.6663, 0.1657, 0.0126], ["N", 0.836, 0.4906, 0.0111], ["N", 0.9955, 0.8285, 0.0137], ["N", 0.006, 0.3293, 0.0123], ["Ga", 0.1677, 0.6675, 0.0557], ["Ga", 0.3308, 0.9989, 0.0556], ["Ga", 0.167, 0.1671, 0.0552], ["Ga", 0.3328, 0.4994, 0.0546], ["Ga", 0.5002, 0.832, 0.0575], ["Ga", 0.5005, 0.3328, 0.0543], ["Ga", 0.6683, 0.6658, 0.0548], ["Ga", 0.8332, 0.0003, 0.0558], ["Ga", 0.6682, 0.1691, 0.0553], ["Ga", 0.8335, 0.4985, 0.0536], ["Ga", 0.9985, 0.8315, 0.055], ["Ga", 0.002, 0.3336, 0.0546], ["N", 0.0, 0.5, 0.069], ["N", 0.1667, 0.8333, 0.069], ["N", 0.0, 0.0, 0.069], ["N", 0.1667, 0.3333, 0.069], ["N", 0.3333, 0.6667, 0.069], ["N", 0.3333, 0.1667, 0.069], ["N", 0.5, 0.5, 0.069], ["N", 0.6667, 0.8333, 0.069], ["N", 0.5, 0.0, 0.069], ["N", 0.6667, 0.3333, 0.069], ["N", 0.8333, 0.6667, 0.069], ["N", 0.8333, 0.1667, 0.069], ["Ga", 0.0, 0.5, 0.1108], ["Ga", 0.1667, 0.8333, 0.1108], ["Ga", 0.0, 0.0, 0.1108], ["Ga", 0.1667, 0.3333, 0.1108], ["Ga", 0.3333, 0.6667, 0.1108], ["Ga", 0.3333, 0.1667, 0.1108], ["Ga", 0.5, 0.5, 0.1108], ["Ga", 0.6667, 0.8333, 0.1108], ["Ga", 0.5, 0.0, 0.1108], ["Ga", 0.6667, 0.3333, 0.1108], ["Ga", 0.8333, 0.6667, 0.1108], ["Ga", 0.8333, 0.1667, 0.1108], ["N", 0.1667, 0.6667, 0.1244], ["N", 0.3333, 1.0, 0.1244], ["N", 0.1667, 0.1667, 0.1244], ["N", 0.3333, 0.5, 0.1244], ["N", 0.5, 0.8333, 0.1244], ["N", 0.5, 0.3333, 0.1244], ["N", 0.6667, 0.6667, 0.1244], ["N", 0.8333, 1.0, 0.1244], ["N", 0.6667, 0.1667, 0.1244], ["N", 0.8333, 0.5, 0.1244], ["N", 0.0, 0.8333, 0.1244], ["N", 1.0, 0.3333, 0.1244], ["Ga", 0.1667, 0.6667, 0.1662], ["Ga", 0.3333, 1.0, 0.1662], ["Ga", 0.1667, 0.1667, 0.1662], ["Ga", 0.3333, 0.5, 0.1662], ["Ga", 0.5, 0.8333, 0.1662], ["Ga", 0.5, 0.3333, 0.1662], ["Ga", 0.6667, 0.6667, 0.1662], ["Ga", 0.8333, 1.0, 0.1662], ["Ga", 0.6667, 0.1667, 0.1662], ["Ga", 0.8333, 0.5, 0.1662], ["Ga", 0.0, 0.8333, 0.1662], ["Ga", 1.0, 0.3333, 0.1662], ["N", 0.0, 0.5, 0.1798], ["N", 0.1667, 0.8333, 0.1798], ["N", 0.0, 0.0, 0.1798], ["N", 0.1667, 0.3333, 0.1798], ["N", 0.3333, 0.6667, 0.1798], ["N", 0.3333, 0.1667, 0.1798], ["N", 0.5, 0.5, 0.1798], ["N", 0.6667, 0.8333, 0.1798], ["N", 0.5, 0.0, 0.1798], ["N", 0.6667, 0.3333, 0.1798], ["N", 0.8333, 0.6667, 0.1798], ["N", 0.8333, 0.1667, 0.1798], ["Ga", 0.0, 0.5, 0.2216], ["Ga", 0.1667, 0.8333, 0.2216], ["Ga", 0.0, 0.0, 0.2216], ["Ga", 0.1667, 0.3333, 0.2216], ["Ga", 0.3333, 0.6667, 0.2216], ["Ga", 0.3333, 0.1667, 0.2216], ["Ga", 0.5, 0.5, 0.2216], ["Ga", 0.6667, 0.8333, 0.2216], ["Ga", 0.5, 0.0, 0.2216], ["Ga", 0.6667, 0.3333, 0.2216], ["Ga", 0.8333, 0.6667, 0.2216], ["Ga", 0.8333, 0.1667, 0.2216], ["N", 0.1667, 0.6667, 0.2352], ["N", 0.3333, 1.0, 0.2352], ["N", 0.1667, 0.1667, 0.2352], ["N", 0.3333, 0.5, 0.2352], ["N", 0.5, 0.8333, 0.2352], ["N", 0.5, 0.3333, 0.2352], ["N", 0.6667, 0.6667, 0.2352], ["N", 0.8333, 1.0, 0.2352], ["N", 0.6667, 0.1667, 0.2352], ["N", 0.8333, 0.5, 0.2352], ["N", 0.0, 0.8333, 0.2352], ["N", 1.0, 0.3333, 0.2352], ["H", 0.3333, 1.0, 0.257], ["H", 0.1667, 0.1667, 0.257], ["H", 0.3333, 0.5, 0.257], ["H", 0.5, 0.8333, 0.257], ["H", 0.6667, 0.6667, 0.257], ["H", 0.6667, 0.1667, 0.257], ["H", 0.8333, 0.5, 0.257], ["H", 0.0, 0.8333, 0.257], ["H", 1.0, 0.3333, 0.257], ["Al", 0.9764, 0.6921, 0.8412], ["Al", 0.6071, 0.5073, 0.805], ["Al", 0.2061, 0.6935, 0.6573], ["O", 0.3006, 0.1248, 0.9599], ["Al", 0.0755, 0.6803, 0.7225], ["N", 0.5771, 0.0285, 0.8685], ["O", 0.3859, 0.8018, 0.6749], ["O", 0.3897, 0.0327, 0.9124], ["B", 0.5067, 0.5226, 0.8472], ["O", 0.8736, 0.1918, 0.6348], ["Al", 0.0166, 0.636, 0.9436], ["O", 0.8276, 0.1622, 0.9596], ["Al", 0.8252, 0.0046, 0.9469], ["O", 0.252, 0.2631, 0.6766], ["O", 0.8245, 0.0011, 0.6958], ["O", 0.9234, 0.9433, 0.7981], ["B", 0.1975, 0.9404, 0.8444], ["Al", 0.0391, 0.2812, 0.8592], ["O", 0.8977, 0.3392, 0.866], ["Al", 0.9406, 0.9733, 0.8879], ["O", 0.0931, 0.5357, 0.9635], ["O", 0.1325, 0.4516, 0.8793], ["N", 0.977, 0.0861, 0.7514], ["O", 0.6622, 0.8731, 0.6419], ["O", 0.0711, 0.6404, 0.6851], ["Al", 0.224, 0.3832, 0.8165], ["N", 0.9923, 0.0523, 0.6428], ["O", 0.8193, 0.3574, 0.7784], ["B", 0.5428, 0.5684, 0.714], ["Al", 0.2984, 0.8447, 0.8977], ["O", 0.9421, 0.0881, 0.86], ["B", 0.8539, 0.109, 0.752], ["O", 0.0272, 0.5504, 0.6377], ["Al", 0.9115, 0.4899, 0.6681], ["Al", 0.5459, 0.9268, 0.6592], ["O", 0.0824, 0.0663, 0.9107], ["O", 0.3706, 0.7457, 0.8767], ["O", 0.0282, 0.3265, 0.8225], ["O", 0.2039, 0.2868, 0.8496], ["O", 0.2279, 0.8546, 0.6376], ["B", 0.9149, 0.9596, 0.7703], ["Al", 0.8074, 0.3483, 0.7384], ["O", 0.4377, 0.4908, 0.8213], ["Al", 0.2943, 0.5593, 0.7203], ["O", 0.7562, 0.1713, 0.907], ["O", 0.7421, 0.0236, 0.7677], ["O", 0.947, 0.5472, 0.8185], ["Al", 0.9734, 0.9747, 0.8342], ["O", 0.0794, 0.8332, 0.7335], ["N", 0.3012, 0.1091, 0.6408], ["O", 0.1335, 0.3248, 0.6339], ["Al", 0.5596, 0.9674, 0.7614], ["N", 0.1622, 0.0466, 0.8419], ["O", 0.0888, 0.0212, 0.6989], ["B", 0.2733, 0.7166, 0.761], ["O", 0.6597, 0.8701, 0.9632], ["Al", 0.447, 0.1856, 0.9349], ["O", 0.2952, 0.1578, 0.7444], ["O", 0.7935, 0.6008, 0.7841], ["B", 0.8187, 0.6832, 0.6671], ["Al", 0.774, 0.634, 0.8737], ["Al", 0.1568, 0.3249, 0.6965], ["O", 0.9212, 0.5958, 0.8727], ["B", 0.5226, 0.8255, 0.9502], ["N", 0.2549, 0.7034, 0.7301], ["O", 0.2265, 0.2849, 0.7893], ["Al", 0.1511, 0.0872, 0.6638], ["N", 0.2694, 0.5717, 0.8151], ["Al", 0.7857, 0.2751, 0.9366], ["Al", 0.2846, 0.4771, 0.648], ["O", 0.5093, 0.4706, 0.6923], ["O", 0.6042, 0.2746, 0.8877], ["Al", 0.4427, 0.1093, 0.876], ["Al", 0.6239, 0.2037, 0.658], ["Al", 0.7235, 0.6721, 0.7605], ["O", 0.1314, 0.82, 0.8289], ["B", 0.2559, 0.1888, 0.8515], ["O", 0.8403, 0.621, 0.9581], ["O", 0.4268, 0.449, 0.6376], ["O", 0.6315, 0.322, 0.7321], ["Al", 0.8233, 0.9248, 0.6622], ["Al", 0.4246, 0.3308, 0.6653], ["Al", 0.4826, 0.8647, 0.8505], ["Al", 0.314, 0.5635, 0.8842], ["N", 0.3919, 0.7387, 0.9633], ["O", 0.1149, 0.7964, 0.9621], ["Al", 0.5188, 0.3811, 0.8836], ["Al", 0.3848, 0.8684, 0.7099], ["O", 0.3188, 0.5339, 0.9218], ["Al", 0.648, 0.43, 0.7025], ["Al", 0.9292, 0.5539, 0.7793], ["B", 0.9953, 0.2042, 0.6465], ["Al", 0.177, 0.2379, 0.7555], ["O", 0.5535, 0.3433, 0.788], ["O", 0.299, 0.6302, 0.6335], ["O", 0.6647, 0.0882, 0.6758], ["N", 0.8868, 0.4582, 0.9246], ["O", 0.8305, 0.3465, 0.6927], ["Al", 0.9209, 0.9425, 0.7172], ["B", 0.1923, 0.6103, 0.8007], ["Al", 0.6458, 0.247, 0.7958], ["O", 0.8275, 0.7072, 0.6385], ["Al", 0.4745, 0.2174, 0.7579], ["O", 0.4102, 0.774, 0.7729], ["Al", 0.6569, 0.9937, 0.9001], ["O", 0.2057, 0.3012, 0.9579], ["B", 0.3385, 0.9999, 0.6412], ["N", 0.4842, 0.0334, 0.6376], ["O", 0.5435, 0.9407, 0.7253], ["Al", 0.0009, 0.5065, 0.8916], ["N", 0.1971, 0.3776, 0.7322], ["N", 0.6322, 0.293, 0.953], ["N", 0.1456, 0.6547, 0.7787], ["O", 0.7143, 0.2592, 0.83], ["O", 0.5286, 0.8824, 0.9242], ["N", 0.8955, 0.8185, 0.8611], ["O", 0.9789, 0.0191, 0.963], ["O", 0.795, 0.9533, 0.9104], ["N", 0.5246, 0.0998, 0.7746], ["Al", 0.1455, 0.1213, 0.9443], ["Al", 0.8984, 0.3719, 0.8268], ["Al", 0.8264, 0.1709, 0.6948], ["O", 0.8484, 0.2075, 0.733], ["O", 0.4164, 0.3172, 0.9183], ["O", 0.8335, 0.7922, 0.6837], ["O", 0.8426, 0.8442, 0.7503], ["O", 0.6617, 0.5812, 0.7275], ["N", 0.155, 0.6799, 0.9132], ["Al", 0.7315, 0.4809, 0.934], ["O", 0.6725, 0.5359, 0.9038], ["O", 0.7355, 0.3452, 0.6362], ["Al", 0.4573, 0.6734, 0.8008], ["O", 0.5832, 0.6377, 0.7827], ["O", 0.9989, 0.2402, 0.6772], ["Al", 0.2082, 0.9995, 0.7226], ["O", 0.2437, 0.5031, 0.6825], ["O", 0.5109, 0.5065, 0.9613], ["Al", 0.7137, 0.2215, 0.8701], ["O", 0.5455, 0.8089, 0.8245], ["O", 0.3253, 0.9827, 0.7016], ["O", 0.5488, 0.2875, 0.6763], ["O", 0.4764, 0.6347, 0.7212], ["Al", 0.2437, 0.6246, 0.9403], ["O", 0.7937, 0.5563, 0.6785], ["N", 0.39, 0.2317, 0.8617], ["O", 0.4446, 0.5238, 0.8728], ["N", 0.6408, 0.5323, 0.8459], ["O", 0.9295, 0.5355, 0.7394], ["Al", 0.3693, 0.4226, 0.939], ["O", 0.2973, 0.9386, 0.8638]]}, "definitions": "The barrier for holes is the channel's valence edge less the insulator's, and that for electrons is the insulator's conduction edge less the channel's. By our own rule, the glass's valence edge passes over one filled level for every 20 anions, which in oxides usually puts it 0.2 to 0.7 eV under the highest, and with nitrogen can put it further. Its conduction edge passes over up to as many empty levels that are spread over fewer than ten atoms.", "run_times": ["r²SCAN and HSE06 on the channel's crystal (4 atoms): 11 s on 16 vCPUs (Intel Xeon).", "melt, quench and vibrations of the glass with PET-MAD, 6 runs (130 atoms): 2,277 to 3,212 s each on 4 vCPUs (AMD EPYC).", "r²SCAN relaxation of the glass in the DFT code, 6 runs (130 atoms): 185 to 742 s each on 16 vCPUs (Intel Xeon).", "levels of the glass in the DFT code, once with HSE06 and twice with dielectric-dependent PBE0, 6 runs (130 atoms): 253 to 507 s each on 16 vCPUs (Intel Xeon).", "melt and quench of the insulator on the channel with PET-MAD, 10 runs (318 atoms): 1,314 to 1,953 s each on 16 vCPUs (AMD EPYC, Intel Xeon).", "r²SCAN relaxation of the stack in the DFT code, 10 runs (408 atoms): 375 to 2,450 s each on 16 vCPUs (Intel Xeon)."]}